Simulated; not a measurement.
{"formula": "Y2CoNi3As4", "space_group": "P-4m2", "property": "plasma frequency and Fermi velocity", "method": {"name": "r²SCAN", "program": "The DFT code and BoltzTraP2 26.3.1", "known_error": "In our tests on 28 metals, its plasma frequencies missed the measured ones by 13% in the median and were mostly too high, most of all in the magnets Fe and FeSn, at 1.7 and 2.6 times the measured."}, "notes": ["BoltzTraP2 interpolated the bands from 2076 irreducible k-points. The sums over the Fermi surface are at 300 K, without spin–orbit coupling. The plasma frequency is Drude's, unscreened. All electrons are taken to have one mean free path λ, which isn't calculated. Correlations that make electrons heavier are left out.", "These are the figures of the magnetic order that is given, and can change much with that order.", "The remaining notes are on the crystal's structure and ground state.", "r²SCAN puts the magnetic metals Cr, Fe and Co too low in energy beside many of their compounds, so one that has been made can seem unstable, most of all where that element is among its competing phases.", "r²SCAN can give a metal moments that are too large, or that the real one lacks, and can choose the wrong order."], "caution": "The crystal's structure or ground state is in some doubt; see the notes after the results.", "structure": {"cell": {"a": 4.102, "c": 9.451}, "sites": [["Y", "2g", 0, 0.5, 0.2476], ["Co", "1a", 0, 0, 0], ["Ni", "1b", 0.5, 0.5, 0], ["Ni", "2g", 0, 0.5, 0.6209], ["As", "1c", 0.5, 0.5, 0.5], ["As", "1d", 0, 0, 0.5], ["As", "2g", 0, 0.5, 0.8664]], "relaxed_in": "r²SCAN", "starting_structure": "a calculated one from the Alexandria database"}, "values": {"plasma_frequency_eV": 3.46, "rms_fermi_velocity_1e5_m_per_s": 5.54, "resistivity_times_mean_free_path_1e-16_ohm_m2": 24.2, "lowest_plasma_frequency_eV": 2.95, "highest_plasma_frequency_eV": 3.69, "resistivity_times_mean_free_path_along_best_axis_1e-16_ohm_m2": 21.3, "resistivity_times_mean_free_path_along_worst_axis_1e-16_ohm_m2": 33.3, "spin_polarisation_of_current_percent": 33}, "ground_state": {"method": "r²SCAN", "program": "dft", "energy_above_hull_meV_per_atom": 65, "magnetic_order": "ferromagnetic", "kind_of_order_is_decided_in_this_method": false}, "notes_on_the_results": {"notes": ["The plasma frequency is 3.69 eV in the ab plane and 2.95 along c, with a root mean square of 3.46.", "The resistivity times λ is 21.3 × 10⁻¹⁶ Ω m² in the ab plane and 33.3 along c, with a harmonic mean of 24.2.", "The mean plasma frequency is 2.82 eV for the majority spin and 2.01 eV for the minority spin, which add in squares. In these sums the two spins have 0.16 and 0.08 states per eV and atom, with root-mean-square velocities of 5.50 and 5.62 × 10⁵ m/s. With one relaxation time, the current's spin polarisation is 33%, in favour of the majority spin.", "The remaining notes are on the crystal's structure and ground state.", "The magnetic order is undecided, since the lowest states are too close to rank with confidence."]}, "run_times": {"this_property": ["r²SCAN single point with band energies, 13 runs (10 atoms, 576 k-points, spin-polarised): from 24 s (bands at 60 k-points) to 76 s (bands at 519 k-points) on 16 vCPUs (AMD EPYC), summing to 11 min.", "BoltzTraP2, band interpolation and Boltzmann transport, 5 runs (10 atoms): from 4 s (11 bands, 60 irreducible k-points) to 37 s (12 bands, 2,076 irreducible k-points) on 4 vCPUs (AMD EPYC), summing to 67 s.", "Together these used 3.0 vCPU-hours."]}}